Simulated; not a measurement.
{"formula": "Y3GaS", "space_group": "P2_1/m", "property": "Bader charges", "method": {"name": "r²SCAN+rVV10, with Bader's analysis of the density", "program": "our DFT code", "known_error": "In our tests on over 100 crystals, our DFT code's and VASP's mean charges of an element differed by 0.01 e in the median, and by about 0.3 e at most, in perchlorates, where our DFT code's match a calculation with all the electrons."}, "notes": ["Sites are numbered by element in the order of the structure's list, and are given only where an element's atoms differ by 0.05 e or more.", "A Bader charge is not an oxidation state: in a salt it's usually smaller, and in an alloy it also counts how the atoms share the space.", "Our own script averages the atoms' charges, and gives any maximum of the density on a bond between two like atoms of a non-metal or metalloid to those atoms.", "Electrons between the atoms, as in an electride, count as an atom's unless the density has a maximum there."], "caution": "The crystal's structure or ground state is in some doubt; see the notes after the results.", "structure": {"cell": {"a": 7.917, "b": 3.911, "c": 8.326, "beta": 98.66}, "sites": [["Y", "2e", 0.0802, 0.25, 0.3172], ["Y", "2e", 0.3052, 0.25, 0.9704], ["Y", "2e", 0.612, 0.25, 0.371], ["Ga", "2e", 0.6528, 0.25, 0.7528], ["S", "2e", 0.151, 0.25, 0.6497]], "relaxed_in": "r²SCAN+rVV10", "starting_structure": "a calculated one from the Alexandria database"}, "values": {"mean_charges_e": {"Y": 1.38, "Ga": -2.34, "S": -1.79}, "charges_of_unlike_sites_e": {"Y1": 1.56, "Y2": 1.21, "Y3": 1.36}, "mean_basin_volumes_Å3": {"Y": 20.4, "Ga": 38.4, "S": 27.8}}, "ground_state": {"method": "r²SCAN+rVV10", "program": "our DFT code", "energy_above_hull_meV_per_atom": 64, "magnetic_order": "antiferromagnetic", "kind_of_order_is_decided_in_this_method": false}, "notes_on_the_results": {"notes": ["The remaining notes are on the crystal's structure and ground state.", "Another structure of this formula, one built by analogy with a form of Zr₃GaS, in space group Cmcm, lies 54 meV per atom below the crystal.", "The magnetic order is undecided, since the lowest states are too close to rank with confidence. Only some starts reach its moments, and DFT often gives such a metal moments that the real one lacks, so this one's may not be real."]}, "run_times": {"this_property": ["Our DFT code, r²SCAN+rVV10 single point with Bader charges (20 atoms, 180 k-points, spin-polarised): 79 s on 16 vCPUs (AMD EPYC)."]}}